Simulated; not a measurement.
{"formula": "ZrTe5", "space_group": "Cmcm", "property": "orbital make-up of the electronic states", "method": {"name": "r²SCAN+rVV10, with Löwdin's projections of the states", "program": "our DFT code", "known_error": "In our tests on 61 crystals, our DFT code and VASP agreed within 0.05 eV on a centre and 1 point on a share nine times in ten, but another choice of orbitals often changes a share by 10 to 60% of itself, and typically moves a centre by 0.1 eV, or by 0.3 for an early metal's d and 0.7 for a metal's p."}, "notes": ["Our DFT code projects the states on free atoms' orbitals, made orthogonal by Löwdin's method, and our own script averages over energy, so counts and shares are approximate.", "A shell's centre is the mean energy of the middle 80% of its filled states, over all its element's atoms, and its marks are the means around their 10% and 90% points. Its count includes its share of the bonds, so a formally empty shell has one too.", "Energies are from the Fermi level, and states are counted down to −17 eV. A shell may have gaps between its marks, so its centre is a mean and needn't be a level. Weight in a distant band can pull a mark far out, and the centre too.", "Densities of states are of both spins, and are converged to about 5%, except beside narrow peaks and in dips. Those at the Fermi level are averaged over about 0.1 eV, so beside a steep edge they take in its tail.", "The rest of the states lies in shells that aren't named, such as most elements' outer s, or in no orbital, as between the atoms. Most metals' empty p shells aren't projected on, so their neighbours' counts and shares take in part of that weight.", "These states are calculated without spin–orbit coupling, which would split Te 5p."], "caution": "The crystal's structure or ground state is in some doubt; see the notes after the results.", "structure": {"cell": {"a": 4.022, "b": 14.792, "c": 13.675}, "sites": [["Zr", "4c", 0, 0.1821, 0.25], ["Te", "4c", 0, 0.8324, 0.25], ["Te", "8f", 0, 0.2888, 0.0656], ["Te", "8f", 0, 0.4319, 0.6493]], "relaxed_in": "r²SCAN+rVV10", "starting_structure": "a calculated one from the Materials Project"}, "values": {"filled_shells": {"Zr 4d": {"electrons_per_atom": 3.0, "centre_eV": -3.02, "lower_mark_eV": null, "upper_mark_eV": -1.5}, "Te 5s": {"electrons_per_atom": 1.9, "centre_eV": -11.7, "lower_mark_eV": -13.5, "upper_mark_eV": -7.7}, "Te 5p": {"electrons_per_atom": 4.1, "centre_eV": -3.35, "lower_mark_eV": -6.1, "upper_mark_eV": -1.5}}, "states_at_the_fermi_level_per_eV_per_atom": 0.025, "mean_states_per_eV_per_atom_in_ranges_from_the_fermi_level": {"−1.5 to 0 eV": 0.26, "−0.3 to 0 eV": 0.011, "0 to 0.3 eV": 0.27, "0 to 1.5 eV": 0.59}, "shares_at_the_fermi_level_percent": {"Te 5p": 81, "Zr 4d": 10, "Te 5s": 5, "the rest": 4}, "states_at_the_fermi_level_per_eV_per_atom_of_its_element": {"Zr 4d": 0.016, "Te 5s": 0.001, "Te 5p": 0.025}}, "ground_state": {"method": "r²SCAN+rVV10", "program": "our DFT code", "energy_above_hull_meV_per_atom": 0, "magnetic_order": "none"}, "notes_on_the_results": {"notes": ["Part of Zr 4d lies far down, among the s bands, which pull its lower mark down to −8.4 eV, so that isn't given as a value.", "Within 1.5 eV of the Fermi level the density of states, per eV and atom and averaged over about 0.1 eV, is highest (0.85) at +1.20 eV. Within 1.5 eV of the Fermi level it is lowest (0.006) at −0.10 eV.", "The remaining notes are on the crystal's structure and ground state.", "The ground state's bands, in r²SCAN+rVV10, touch or overlap only slightly, and that functional can close a real gap."]}, "run_times": {"this_property": ["Our DFT code, r²SCAN+rVV10 single point with density of states (12 atoms, 192 k-points, 1,445-point k-mesh for the density of states): 54 s on 16 vCPUs (AMD EPYC)."]}}